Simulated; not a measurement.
{"formula": "Sr2(CN2)F2", "space_group": "P-3m1", "property": "infrared spectrum", "method": {"name": "r²SCAN, from the harmonic vibrations at Γ and the Born charges", "program": "dft", "known_error": "In our tests of r²SCAN on 200 measured infrared and Raman lines of 41 crystals, half of the frequencies were within 1.6% and nine in ten within 7%, soft ones worst, but no intensity was compared with a measurement."}, "notes": ["By symmetry, the optical modes are 3A1g + 3Eg, seen in Raman spectra alone; and 3A2u + 3Eu, seen in infrared spectra alone.", "Only a few kinds of bond are examined in naming a mode's motion, so it may also stretch others.", "The lines are at their harmonic, transverse frequencies. Stability away from Γ wasn't calculated. Intensities are areas, averaged over directions and for a mole of the formula as it's written. A relative one has the largest as 100, and is null where symmetry forbids the line. Brackets give the direction of the field that is absorbed. Only the main shares of the kinetic energy are given.", "The remaining notes are on the crystal's structure and ground state.", "The gap in r²SCAN is typically 20 to 30% too narrow, by our tests."], "values": {"infrared_active_lines": 6, "strongest_line_cm-1": 2119, "its_intensity_km_per_mol": 1882, "total_intensity_km_per_mol": 3348, "highest_polar_longitudinal_frequency_cm-1": 2184, "lines": [{"frequency_cm-1": 69, "symmetry": "Eg", "relative_intensity": null, "raman_active": true, "kinetic_energy": "Sr 79%"}, {"frequency_cm-1": 189, "symmetry": "A1g", "relative_intensity": null, "raman_active": true, "kinetic_energy": "Sr 96%"}, {"frequency_cm-1": 211, "symmetry": "Eu (⊥ c)", "relative_intensity": 32, "raman_active": false, "kinetic_energy": "N 50%, C 25%, Sr 23%", "motion": "shifts CN₂ groups"}, {"frequency_cm-1": 216, "symmetry": "A2u (∥ c)", "relative_intensity": 23, "raman_active": false, "kinetic_energy": "N 41%, Sr 29%, C 16%", "motion": "shifts CN₂ groups"}, {"frequency_cm-1": 229, "symmetry": "Eg", "relative_intensity": null, "raman_active": true, "kinetic_energy": "N 76%, Sr 19%", "motion": "turns CN₂ groups"}, {"frequency_cm-1": 236, "symmetry": "Eu (⊥ c)", "relative_intensity": 12, "raman_active": false, "kinetic_energy": "F 83%"}, {"frequency_cm-1": 274, "symmetry": "Eg", "relative_intensity": null, "raman_active": true, "kinetic_energy": "F 89%"}, {"frequency_cm-1": 283, "symmetry": "A2u (∥ c)", "relative_intensity": 7, "raman_active": false, "kinetic_energy": "F 71%, N 18%"}, {"frequency_cm-1": 291, "symmetry": "A1g", "relative_intensity": null, "raman_active": true, "kinetic_energy": "F 96%"}, {"frequency_cm-1": 663, "symmetry": "Eu (⊥ c)", "relative_intensity": 4, "raman_active": false, "kinetic_energy": "C 68%, N 32%", "motion": "bends CN₂ groups"}, {"frequency_cm-1": 1303, "symmetry": "A1g", "relative_intensity": null, "raman_active": true, "kinetic_energy": "N 100%", "motion": "stretches C–N symmetrically"}, {"frequency_cm-1": 2119, "symmetry": "A2u (∥ c)", "relative_intensity": 100, "raman_active": false, "kinetic_energy": "C 70%, N 30%", "motion": "stretches C–N antisymmetrically"}]}, "structure": {"cell": {"a": 4.032, "c": 8.355}, "sites": [["Sr", "2d", "1/3", "2/3", 0.2963], ["C", "1a", 0, 0, 0], ["N", "2c", 0, 0, 0.1472], ["F", "2d", "1/3", "2/3", 0.5962]], "relaxed_in": "r²SCAN", "starting_structure": "a calculated one, made by putting other elements into a structure from the Materials Project or the Crystallography Open Database and relaxing it with the learned potential PET-OMat"}, "ground_state": {"method": "r²SCAN", "program": "dft", "energy_above_hull_meV_per_atom": 7, "magnetic_order": "none"}, "notes_on_the_results": {"notes": ["The Born charges, as means over directions and each element's atoms, are 2.47 for Sr, 1.04 for C, −1.63 for N and −1.36 for F. A line's dipole needn't follow from the mean Born charges, since their principal values run from −0.19 to 3.51 for C and from −2.71 to −1.09 for N."]}, "run_times": {"this_property": ["r²SCAN DFPT Γ-point phonons, permittivity and Born charges with their ground state (7 atoms, 108 k-points, further k-points of its own for the field's response): 12 s on 16 vCPUs (AMD EPYC)."]}}